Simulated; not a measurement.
{"formula": "Y4PtAg3", "space_group": "P4/mmm", "property": "Bader charges", "method": {"name": "r²SCAN, with Bader's analysis of the density", "program": "our DFT code", "known_error": "In our tests on over 100 crystals, our DFT code's and VASP's mean charges of an element differed by 0.01 e in the median, and by about 0.3 e at most, in perchlorates, where our DFT code's match a calculation with all the electrons."}, "notes": ["Sites are numbered by element in the order of the structure's list, and are given only where an element's atoms differ by 0.05 e or more.", "A Bader charge is not an oxidation state: in a salt it's usually smaller, and in an alloy it also counts how the atoms share the space.", "Our own script averages the atoms' charges, and gives any maximum of the density on a bond between two like atoms of a non-metal or metalloid to those atoms.", "Electrons between the atoms, as in an electride, count as an atom's unless the density has a maximum there.", "The values leave out spin–orbit coupling."], "values": {"mean_charges_e": {"Y": 1.64, "Pt": -2.01, "Ag": -1.51}, "charges_of_unlike_sites_e": {"Y1": 1.68, "Y2": 1.59, "Ag1": -1.57, "Ag2": -1.48}, "mean_basin_volumes_Å3": {"Y": 16.4, "Pt": 30.1, "Ag": 29.7}}, "structure": {"cell": {"a": 3.577, "c": 14.441}, "sites": [["Y", "2g", 0, 0, 0.1152], ["Y", "2g", 0, 0, 0.3725], ["Pt", "1c", 0.5, 0.5, 0], ["Ag", "1d", 0.5, 0.5, 0.5], ["Ag", "2h", 0.5, 0.5, 0.2469]], "relaxed_in": "r²SCAN", "starting_structure": "a calculated one from the Alexandria database"}, "ground_state": {"method": "r²SCAN", "program": "our DFT code", "energy_above_hull_meV_per_atom": 19, "magnetic_order": "none"}, "run_times": {"this_property": ["Our DFT code, r²SCAN single point with Bader charges (8 atoms, 484 k-points): 21 s on 4 vCPUs (AMD EPYC)."]}}